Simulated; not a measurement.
{"formula": "KNaPaBr6", "space_group": "P-31c", "property": "effective masses", "method": {"name": "r²SCAN+rVV10 without spin–orbit coupling or phonons, as the bare bands' conductivity masses, averaged over each edge's carriers at 300 K", "program": "The DFT code and BoltzTraP2 26.3.1"}, "notes": ["A carrier's mass is the harmonic mean over directions.", "The distance to the next band is the least at one k-point, among the states within 0.1 eV of the edge.", "A density-of-states mass is that of one band with both spins which would hold as many carriers.", "The moments are held in their order, which a real crystal may have lost at 300 K. Another order, even of nearly the same energy, can halve or double a heavy mass.", "Values are capped at 50 mₑ. A heavier mass is only rough, and the interpolation's noise can make it far too light.", "In reality an actinide's 5f bands are much changed by spin–orbit coupling and by correlation, which are left out, so the figures for any edge that is made of them are only a rough guide.", "Coordinates of k are in the reciprocal axes of the conventional cell.", "The remaining notes are on the crystal's structure and ground state.", "Few compounds of Pa have been made, so a missing competing phase is likelier than usual.", "A partly filled 5f shell has several states in r²SCAN, and a calculation can end in one that is up to 0.1 eV per atom above the lowest, with another gap and another ranking of the magnetic orders.", "r²SCAN puts the filled 5f levels of protactinium too high and the empty ones too low, so the real gap may be much wider than r²SCAN's, as it was by 1.5 to 2 eV in our tests of three dioxides.", "With spin–orbit coupling a gap in r²SCAN+rVV10 is usually too narrow, so it needn't be nearer the real one than the gap without.", "r²SCAN+rVV10 can choose the wrong magnetic order, or give one to a crystal that really has none."], "caution": "Some of these results are doubtful; see the notes after them.", "structure": {"cell": {"a": 7.414, "c": 13.576}, "sites": [["K", "2b", 0, 0, 0], ["Na", "2c", "1/3", "2/3", 0.25], ["Pa", "2d", "2/3", "1/3", 0.25], ["Br", "12i", 0.013, 0.3703, 0.6305]], "relaxed_in": "r²SCAN+rVV10", "starting_structure": "a calculated one from the Alexandria database"}, "values": {"electron_mass_mₑ": "over 50", "electron_masses_by_direction_mₑ": {"in the ab plane": "over 50", "along c": "over 50"}, "electron_density_of_states_mass_mₑ": 24, "effective_density_of_conduction_states_at_300_K_per_cm3": 2.9e+21, "conduction_bottom_at": "Γ", "distance_to_the_next_conduction_band_of_its_spin_eV": 0.0, "distance_to_the_conduction_bottom_of_the_other_spin_eV": 0.4, "hole_mass_mₑ": "over 50", "hole_masses_by_direction_mₑ": {"in the ab plane": "over 50", "along c": "over 50"}, "hole_density_of_states_mass_mₑ": 23, "effective_density_of_valence_states_at_300_K_per_cm3": 2.8e+21, "valence_top_at": "Γ", "distance_to_the_next_valence_band_of_its_spin_eV": 0.0, "distance_to_the_valence_top_of_the_other_spin_eV": 2.43}, "ground_state": {"method": "r²SCAN+rVV10", "program": "dft", "energy_above_hull_meV_per_atom": 16, "magnetic_order": "ferromagnetic", "kind_of_order_is_decided_in_this_method": false}, "notes_on_the_results": {"notes": ["Electrons, whose edge lies at Γ: 95 mₑ in the ab plane and 75 along c, with a harmonic mean of 87. Their density-of-states mass, that of one band with both spins which would hold as many carriers as all their valleys do, is 23.8 mₑ. At the edge's own wavevector, the next band of its spin lies 0.04 eV higher. Among the states within 0.1 eV of the edge, that vertical distance falls to zero. The other spin's edge lies about 0.40 eV higher.", "Holes, whose edge lies at Γ: 31000 mₑ in the ab plane and 18000 along c, with a harmonic mean of 25000. Their density-of-states mass, that of one band with both spins which would hold as many carriers as all their valleys do, is 23.4 mₑ. Two bands of one spin meet at the edge, to within 5 meV. The other spin's edge lies about 2.43 eV lower.", "HSE06 puts the conduction bottom near k = (0.28, 0.08, 0.46), so the electrons' masses may differ from these.", "HSE06 puts the valence top near k = (0.28, 0.08, 0.46), so the holes' masses may differ from these.", "The gap of these bands, 1.28 eV, is well under HSE06's, 3.40, so their edges may be other states than the real ones, or have other shapes.", "The interpolation failed our checks on a uniform k-mesh of 108 points, so these masses are from one of 726, with any finer points near the band edges.", "The remaining notes are on the crystal's structure and ground state.", "The ground state's moments on protactinium are the spins alone, without the orbital moments that spin–orbit coupling brings. The real moments on protactinium, and their order, may be quite different, or they may vanish.", "The magnetic order is undecided, since the lowest states are too close to rank with confidence. The spins lie 7.4 Å or more apart and hardly couple, so they would be paramagnetic at all but the lowest temperatures."], "on_the_method": {"known_error": "We have no test on magnets or on bands as narrow as its electrons' and holes', whose masses depend strongly on the functional, and whose real carriers often hop as small polarons."}}, "run_times": {"this_property": ["r²SCAN+rVV10 single point with band energies, 16 runs (18 atoms, 75 k-points, spin-polarised): from 13 s (bands at 47 k-points) to 3.0 min (bands at 320 k-points) on 16 vCPUs, summing to 17 min.", "BoltzTraP2, band interpolation and Boltzmann transport, 2 runs (18 atoms, 20 bands): 4 s (20 irreducible k-points) and 5 s (55 irreducible k-points) on 4 vCPUs (AMD EPYC).", "BoltzTraP2, band interpolation and Boltzmann transport (18 atoms, 20 bands, 428 irreducible k-points): 83 s on 32 vCPUs (Intel Xeon).", "Together these used 5.3 vCPU-hours."]}}